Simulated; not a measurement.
{"material": "amorphous SiO₂/largely crystalline HfO₂ with an oxide layer of 75% In and 25% Ca", "family": "dipole layers between amorphous silica and largely crystalline hafnia", "design": {"dopant": "Ca", "codopant": "In", "share": 75}, "added_cations_1e14_per_cm2": {"Ca": 1.81, "In": 5.44}, "method": "Learned potentials made this structure. NEP89 quenched the two films, and PET-MAD relaxed them, and then, with every mass set to 25 u, melted the middle of the stack at 5000 K, held it at 3200 K for 4.5 ps, cooled it to 1400 K in 9 ps and then to 100 K, and relaxed it. r²SCAN at 500 eV (PAW, Γ point, dipole correction) then relaxed it for up to 12 steps, towards 0.12 eV/Å. Atoms tagged 0 stayed where the potentials put them, and those tagged 2 moved as one body. The undoped stacks' and crystalline oxides' values were calculated beforehand in the DFT code, with the same PAW files. A threshold shift is the vacuum step of a blank, which is the same stack with a layer of HfO₂, less this stack's.", "check_against_measurements": "This method missed its check: for six elements, differences between mean shifts were 0.32 V off, where 0.25 was allowed and predicting no change gives 0.44. That supports a large change's direction, and not its size. The other quantities are unchecked. No measured shift was compared for Ca. No measured shift was compared for In.", "limits": "There is no silicon channel, gate metal or fixed charge, and the layer was put at the interface by hand. The potentials have no explicit long-range electrostatics. PET-MAD's energies favour large dipoles more than r²SCAN's do, so it probably exaggerates differences between layers. The slab's free faces can set its gap. The melt's height is fixed by an assumed volume for each oxide, which the added thickness mostly repeats.", "note": "This is one small glass. Its step scatters from glass to glass by 0.6 to 1.2 V, depending on the layer, so only the mean of many is a prediction. A state's shares are as the DFT code divides it among the atoms, and another division would give other shares.", "zero_of_the_shifts": "The blank only adds HfO₂ to HfO₂, which should shift nothing, yet its vacuum step lies 0.26 ± 0.05 V from that of the stack with no layer, for an unknown cause. So the zero of these shifts is unsure by about that much, and those from the blank were mostly more negative than the measured ones.", "threshold_shift_of_all_cells_V": {"mean": -0.485, "standard_error": 0.079, "cells": 127, "mean_from_the_stack_with_no_layer": -0.219}, "r2SCAN": {"vacuum_step_hafnia_less_silica_eV": -0.459, "slab_gap_eV": 2.818, "highest_filled_state_shares": {"O": 0.95, "Si": 0.0, "Hf": 0.04, "In": 0.0, "Ca": 0.0}, "lowest_empty_state_shares": {"O": 0.57, "Si": 0.07, "Hf": 0.02, "In": 0.33, "Ca": 0.01}, "threshold_shift_V": -1.399, "largest_force_left_eV_per_angstrom": 0.407, "dopants": {"Ca": {"effective_coordination_number": 5.35, "oxygen_bond_angstrom": 2.361, "share_of_its_oxygens_on_Si": 0.71, "share_of_its_oxygens_on_Hf": 0.29}, "In": {"effective_coordination_number": 4.86, "oxygen_bond_angstrom": 2.145, "share_of_its_oxygens_on_Si": 0.42, "share_of_its_oxygens_on_Hf": 0.62}}, "Si_O_Si_bridges": 42, "oxygens_on_one_Si": 12, "O_O_bonds": 0}, "structure_from_the_learned_potentials": {"cell_angstrom": [10.5, 10.5, 29.0], "elements": "O O Si O Si O O O O O Si Si O O O O O O O Si O O Si O O O O O Si O O O O Si O Si O Si O O Si O O O Si O O O Si O Si Si Si Si Si O O O O O O O O O Si Si Si Si O Si O Si Hf O O O Hf Hf O O O O O O Hf Hf O O O O O O O O O O O O O O O Hf Hf O O Hf Hf O O Hf Hf O O O Hf O O Hf Hf Hf O Hf O O O O O Hf O O Hf Hf O Hf O O O O Hf Hf O O Hf Hf O In O O In O O O Ca In O O O O Ca In In In O", "tags": "0001001101111000001110110011010100000101011001001011111111001111100000001122122121212221211112212222221121111222212211221121211222112111121211121111111111111111111", "positions_angstrom": [[3.497, 2.172, 6.42], [4.709, 10.22, 8.747], [0.591, 2.062, 8.782], [7.38, 2.53, 9.655], [2.102, 1.363, 6.43], [1.678, 7.81, 5.322], [0.745, 2.011, 10.383], [3.382, 4.656, 12.718], [9.574, 1.588, 8.438], [8.675, 0.288, 10.553], [6.923, 4.079, 10.024], [9.451, 5.365, 11.634], [5.751, 4.267, 11.208], [1.025, 2.388, 5.765], [9.637, 4.157, 6.513], [4.038, 8.484, 5.974], [7.383, 0.137, 8.389], [5.687, 0.768, 6.58], [2.908, 7.398, 13.185], [5.022, 4.709, 12.66], [10.03, 6.347, 10.501], [10.448, 8.305, 9.055], [4.555, 1.014, 9.75], [8.272, 4.571, 10.837], [1.365, 6.654, 7.703], [8.922, 6.267, 8.134], [8.115, 8.129, 9.952], [2.28, 7.693, 9.967], [2.509, 8.99, 6.08], [9.396, 8.822, 12.194], [2.26, 10.498, 5.555], [3.114, 1.443, 10.357], [4.19, 7.248, 8.351], [8.236, 1.189, 9.257], [9.948, 6.637, 5.787], [6.011, 10.142, 7.721], [7.526, 5.428, 6.093], [3.646, 6.79, 9.789], [5.747, 3.474, 6.495], [4.587, 7.419, 10.964], [4.978, 2.168, 7.034], [8.754, 6.242, 12.843], [0.307, 4.69, 12.225], [4.911, 2.234, 8.678], [9.001, 5.64, 6.642], [6.912, 9.287, 11.852], [5.216, 6.1, 6.455], [1.629, 1.094, 7.979], [1.809, 1.084, 11.275], [0.963, 3.523, 8.142], [4.43, 7.587, 12.55], [9.318, 7.227, 9.356], [5.815, 10.311, 12.432], [1.496, 1.749, 14.25], [8.304, 9.296, 11.081], [3.392, 5.252, 9.852], [5.609, 3.856, 13.929], [1.87, 1.969, 12.628], [6.573, 4.87, 8.548], [2.074, 9.091, 7.633], [10.485, 2.222, 14.614], [5.377, 0.724, 11.123], [1.543, 10.053, 11.482], [1.717, 0.173, 14.568], [9.272, 7.712, 13.394], [6.244, 4.941, 6.941], [4.938, 7.596, 6.983], [1.471, 7.997, 8.628], [6.199, 8.6, 7.255], [1.042, 6.544, 6.104], [1.518, 5.007, 5.82], [0.704, 3.779, 6.54], [10.056, 8.894, 19.528], [4.627, 5.09, 19.943], [6.478, 6.491, 21.863], [9.978, 3.968, 21.673], [6.536, 3.683, 19.554], [8.227, 5.375, 22.155], [8.223, 9.254, 23.608], [8.206, 10.402, 19.963], [6.478, 3.966, 21.671], [8.312, 5.112, 20.036], [2.977, 6.49, 21.864], [9.994, 7.477, 17.971], [4.727, 5.376, 22.155], [1.226, 0.128, 22.14], [8.23, 6.816, 23.675], [6.596, 2.192, 18.145], [9.976, 1.247, 21.855], [7.182, 7.361, 16.933], [8.137, 7.855, 19.645], [8.387, 2.588, 19.716], [1.182, 5.054, 19.984], [4.725, 9.255, 23.612], [4.727, 6.815, 23.678], [10.13, 2.337, 17.687], [6.474, 9.218, 21.659], [4.725, 4.002, 23.624], [9.977, 6.493, 21.853], [4.725, 1.56, 23.669], [9.977, 9.221, 21.657], [6.478, 7.965, 23.245], [4.557, 6.104, 18.085], [10.05, 10.298, 18.068], [2.977, 9.216, 21.658], [8.298, 6.333, 18.322], [10.03, 3.734, 19.54], [4.724, 2.585, 19.679], [8.086, 3.768, 15.472], [1.226, 5.376, 22.154], [9.977, 7.963, 23.24], [1.228, 4.002, 23.626], [1.226, 1.559, 23.671], [1.18, 2.502, 19.78], [2.977, 7.964, 23.246], [2.976, 1.242, 21.853], [6.54, 5.134, 18.158], [1.291, 1.022, 18.38], [9.977, 2.709, 23.253], [6.476, 2.708, 23.251], [3.003, 7.457, 17.886], [8.316, 1.094, 18.255], [8.226, 4.001, 23.627], [8.113, 0.726, 16.139], [2.975, 3.966, 21.67], [0.348, 7.572, 13.828], [5.035, 1.912, 16.184], [4.725, 0.126, 22.139], [1.222, 6.814, 23.675], [6.476, 1.243, 21.857], [4.713, 1.204, 18.148], [2.941, 3.661, 19.553], [8.226, 1.559, 23.673], [3.07, 8.865, 19.432], [1.249, 10.364, 20.014], [5.382, 6.332, 13.11], [2.928, 2.261, 17.963], [1.225, 9.254, 23.611], [10.0, 3.604, 15.965], [8.226, 0.129, 22.14], [4.785, 10.349, 19.95], [1.298, 7.889, 19.774], [6.475, 9.069, 19.592], [2.977, 2.708, 23.249], [4.77, 5.509, 16.131], [1.238, 6.334, 18.205], [2.983, 10.294, 18.026], [8.204, 8.072, 14.525], [4.059, 3.662, 15.664], [2.889, 4.88, 17.949], [4.697, 9.167, 12.942], [4.972, 7.785, 19.324], [6.798, 5.809, 15.071], [1.581, 5.687, 13.673], [6.526, 10.113, 17.871], [9.798, 4.891, 17.831], [6.329, 0.691, 13.638], [2.378, 2.805, 15.069], [2.135, 3.979, 10.917], [1.664, 9.116, 13.284], [6.824, 2.083, 15.072], [7.673, 9.221, 16.151], [0.665, 5.104, 15.389]]}, "structure_after_r2SCAN": {"cell_angstrom": [10.5, 10.5, 29.0], "elements": "O O Si O Si O O O O O Si Si O O O O O O O Si O O Si O O O O O Si O O O O Si O Si O Si O O Si O O O Si O O O Si O Si Si Si Si Si O O O O O O O O O Si Si Si Si O Si O Si Hf O O O Hf Hf O O O O O O Hf Hf O O O O O O O O O O O O O O O Hf Hf O O Hf Hf O O Hf Hf O O O Hf O O Hf Hf Hf O Hf O O O O O Hf O O Hf Hf O Hf O O O O Hf Hf O O Hf Hf O In O O In O O O Ca In O O O O Ca In In In O", "tags": "0001001101111000001110110011010100000101011001001011111111001111100000001122122121212221211112212222221121111222212211221121211222112111121211121111111111111111111", "positions_angstrom": [[3.497, 2.172, 6.42], [4.709, 10.22, 8.747], [0.591, 2.062, 8.782], [7.379, 2.516, 9.625], [2.102, 1.363, 6.43], [1.678, 7.81, 5.322], [0.762, 1.986, 10.376], [3.545, 4.541, 12.755], [9.574, 1.588, 8.438], [8.658, 0.276, 10.544], [6.979, 4.078, 9.976], [9.538, 5.305, 11.581], [5.755, 4.295, 11.037], [1.025, 2.388, 5.765], [9.637, 4.157, 6.513], [4.038, 8.484, 5.974], [7.383, 0.137, 8.389], [5.687, 0.768, 6.58], [2.96, 7.422, 13.031], [5.17, 4.712, 12.542], [10.074, 6.326, 10.465], [10.448, 8.305, 9.055], [4.587, 1.009, 9.748], [8.35, 4.513, 10.789], [1.365, 6.654, 7.703], [8.922, 6.267, 8.134], [8.11, 8.097, 9.908], [2.279, 7.729, 9.965], [2.509, 8.99, 6.08], [9.358, 8.802, 12.142], [2.26, 10.498, 5.555], [3.12, 1.387, 10.284], [4.19, 7.248, 8.351], [8.236, 1.189, 9.257], [9.948, 6.637, 5.787], [6.011, 10.142, 7.721], [7.526, 5.428, 6.093], [3.653, 6.852, 9.798], [5.747, 3.474, 6.495], [4.637, 7.571, 10.864], [4.978, 2.168, 7.034], [8.836, 6.172, 12.786], [0.426, 4.669, 12.162], [4.911, 2.234, 8.678], [9.001, 5.64, 6.642], [6.856, 9.242, 11.725], [5.216, 6.1, 6.455], [1.629, 1.094, 7.979], [1.834, 1.023, 11.21], [0.963, 3.523, 8.142], [4.493, 7.608, 12.453], [9.335, 7.214, 9.348], [5.83, 10.264, 12.406], [1.37, 1.744, 14.037], [8.285, 9.27, 11.025], [3.388, 5.328, 9.97], [6.036, 3.892, 13.606], [2.041, 1.92, 12.537], [6.573, 4.87, 8.548], [2.074, 9.091, 7.633], [10.348, 2.222, 14.094], [5.383, 0.771, 11.167], [1.52, 10.012, 11.454], [1.654, 0.222, 14.513], [9.307, 7.665, 13.31], [6.244, 4.941, 6.941], [4.938, 7.596, 6.983], [1.471, 7.997, 8.628], [6.199, 8.6, 7.255], [1.042, 6.544, 6.104], [1.518, 5.007, 5.82], [0.704, 3.779, 6.54], [10.237, 8.935, 18.875], [4.88, 5.14, 19.282], [6.694, 6.524, 21.203], [10.194, 4.001, 21.013], [6.752, 3.734, 18.889], [8.443, 5.409, 21.495], [8.439, 9.288, 22.949], [8.331, 10.423, 19.213], [6.693, 4.0, 21.012], [8.477, 5.167, 19.401], [3.193, 6.524, 21.205], [10.101, 7.551, 17.305], [4.943, 5.41, 21.495], [1.442, 0.161, 21.481], [8.446, 6.849, 23.015], [6.825, 2.259, 17.46], [10.192, 1.281, 21.195], [6.973, 7.698, 16.896], [8.377, 7.891, 19.184], [8.594, 2.658, 19.106], [1.413, 5.106, 19.304], [4.94, 9.289, 22.953], [4.943, 6.848, 23.018], [10.35, 2.419, 17.116], [6.69, 9.252, 21.0], [4.941, 4.035, 22.964], [10.193, 6.526, 21.193], [4.941, 1.593, 23.01], [10.193, 9.255, 20.998], [6.694, 7.999, 22.586], [4.823, 6.256, 17.508], [10.298, 10.388, 17.463], [3.193, 9.25, 20.999], [8.445, 6.458, 17.802], [10.258, 3.796, 18.942], [4.956, 2.642, 19.068], [8.362, 3.892, 15.11], [1.442, 5.409, 21.494], [10.193, 7.997, 22.58], [1.444, 4.035, 22.966], [1.442, 1.593, 23.012], [1.39, 2.534, 19.17], [3.193, 7.998, 22.586], [3.192, 1.276, 21.194], [6.78, 5.162, 17.431], [1.52, 1.052, 17.757], [10.193, 2.742, 22.593], [6.692, 2.742, 22.592], [3.207, 7.516, 17.23], [8.609, 1.203, 17.648], [8.441, 4.035, 22.968], [8.264, 0.818, 15.657], [3.191, 4.0, 21.01], [0.384, 7.572, 13.715], [5.034, 2.078, 15.632], [4.941, 0.16, 21.48], [1.438, 6.848, 23.016], [6.692, 1.276, 21.197], [4.908, 1.228, 17.589], [3.153, 3.706, 18.958], [8.442, 1.593, 23.014], [3.229, 8.909, 18.817], [1.49, 10.376, 19.373], [5.46, 6.353, 12.905], [3.12, 2.343, 17.372], [1.441, 9.288, 22.952], [10.272, 3.708, 15.518], [8.442, 0.163, 21.48], [5.001, 10.395, 19.33], [1.458, 7.901, 19.057], [6.637, 9.042, 18.844], [3.192, 2.742, 22.59], [4.847, 5.576, 15.564], [1.403, 6.376, 17.429], [3.187, 10.354, 17.404], [8.192, 7.951, 14.425], [3.812, 3.75, 15.584], [3.155, 4.914, 17.335], [4.703, 9.167, 12.932], [5.049, 7.828, 18.898], [6.952, 5.719, 14.818], [1.777, 5.745, 13.5], [6.319, 10.189, 17.154], [9.941, 4.96, 17.281], [6.454, 0.422, 13.722], [2.011, 2.904, 14.968], [2.289, 3.864, 10.934], [1.69, 9.124, 13.287], [6.947, 2.296, 14.828], [7.288, 9.49, 15.455], [1.027, 5.353, 15.319]]}, "run_times": ["melt and quench of 2 cells with the learned potential PET-MAD, 64 runs (163 atoms): 2,152 to 5,158 s each on 4 vCPUs (AMD EPYC, Intel Xeon).", "r²SCAN relaxation, 127 runs (163 atoms): 127 to 1,056 s each on 16 vCPUs (AMD EPYC, Intel Xeon).", "HSE06 single point, 4 runs (163 atoms): 449 to 488 s each on 16 vCPUs (AMD EPYC)."]}